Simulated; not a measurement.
{"formula": "CuTiPSe5", "space_group": "P-1", "property": "relaxed structure and formation energy", "method": {"name": "r²SCAN+rVV10", "program": "dft", "known_error": "On layered crystals in our tests, it missed measured formation enthalpies by 0.08 eV per atom and volumes by 1.9% on average. Its competing phases and elements may have used any of our builds. Put on one zero, their energies agreed within 0.13 meV per atom in nine of ten, but about one magnetic run in fifty ended in another state."}, "notes": ["A learned potential took the relaxation's first steps, and DFT finished it. No distortion of lower symmetry was looked for, except any that an order of spins or orbitals brings, so the crystal may be unstable against one.", "The hull is built from a list of measured and predicted phases of these elements, in the same method. Most of those were relaxed by a learned potential and then loosely by DFT, which in a few left the potential's cell as it was.", "In our tests the cohesive energies of 22 transition metals missed by 0.4 eV per atom on average, and a compound carries its elements' errors in proportion.", "A label such as Cu1 counts that element's sites, in the structure's order.", "Our list of phases has no other structure of this formula, so none was compared.", "r²SCAN+rVV10 puts Cu's and Ag's filled d levels too high, so such a compound's gap is typically 0.6 to 1.1 eV too narrow, and can close."], "caution": "Some of these results are doubtful; see the notes after them.", "structure": {"cell": {"a": 7.29, "b": 7.202, "c": 15.276, "alpha": 78.32, "beta": 89.96, "gamma": 76.75}, "sites": [["Cu", "2i", 0.0355, 0.3471, 0.3714], ["Cu", "2i", 0.447, 0.732, 0.8628], ["Ti", "2i", 0.2256, 0.4997, 0.4998], ["Ti", "2i", 0.2727, 0.5028, 0.9999], ["P", "2i", 0.0649, 0.2148, 0.1554], ["P", "2i", 0.4636, 0.6578, 0.6478], ["Se", "2i", 0.0088, 0.4596, 0.8848], ["Se", "2i", 0.0616, 0.2289, 0.529], ["Se", "2i", 0.0925, 0.0806, 0.2943], ["Se", "2i", 0.1534, 0.8667, 0.9257], ["Se", "2i", 0.2516, 0.5549, 0.3283], ["Se", "2i", 0.275, 0.4438, 0.6717], ["Se", "2i", 0.3191, 0.1395, 0.0716], ["Se", "2i", 0.4122, 0.8996, 0.7113], ["Se", "2i", 0.4393, 0.7597, 0.4997], ["Se", "2i", 0.4754, 0.612, 0.1003]], "relaxed_in": "r²SCAN+rVV10", "before_relaxation": {"source": "a guess, made by putting other elements into another crystal's structure, and relaxing or resizing it with learned potentials", "space_group": "P-1", "cell": {"a": 7.366, "b": 7.49, "c": 15.626, "alpha": 78.51, "beta": 89.95, "gamma": 77.31}, "sites": [["Cu", "2i", 0.0328, 0.355, 0.368], ["Cu", "2i", 0.4495, 0.7221, 0.8593], ["Ti", "2i", 0.2228, 0.5003, 0.4999], ["Ti", "2i", 0.2759, 0.5011, 0.9999], ["P", "2i", 0.0595, 0.234, 0.154], ["P", "2i", 0.4673, 0.6468, 0.6452], ["Se", "2i", 0.0101, 0.4549, 0.8881], ["Se", "2i", 0.0584, 0.2392, 0.5239], ["Se", "2i", 0.0878, 0.1024, 0.2895], ["Se", "2i", 0.1573, 0.8458, 0.9244], ["Se", "2i", 0.2527, 0.5565, 0.3326], ["Se", "2i", 0.277, 0.444, 0.6673], ["Se", "2i", 0.3123, 0.156, 0.0751], ["Se", "2i", 0.4169, 0.8768, 0.7097], ["Se", "2i", 0.4438, 0.7476, 0.501], ["Se", "2i", 0.4756, 0.6102, 0.0973]]}}, "values": {"formation_energy_eV_per_atom": -0.596, "energy_above_hull_meV_per_atom": 0, "cohesive_energy_eV_per_atom": 3.86, "band_gap_eV": 0.38, "gap_is_direct": false, "least_direct_gap_eV": 0.39, "density_g_per_cm3": 4.67, "volume_Å3_per_atom": 23.86, "magnetic_order": "none", "dimensions_of_bonding": 2, "is_polar": false, "nearest_neighbours_Å": {"P–Se": 2.12, "Cu–Se": 2.36, "Ti–Se": 2.48}, "neighbours": {"Cu1 and Cu2": "4 Se at 2.36 to 2.42 Å and 2 Ti at 2.88 to 2.94 Å [CuSe₄ tetrahedron, angles 104 to 121°]", "Ti1": "6 Se at 2.48 to 2.71 Å, 2 Cu at 2.92 and 2.94 Å and 1 Ti at 3.29 Å [TiSe₆ octahedron, angles 83 to 102°]", "Ti2": "6 Se at 2.49 to 2.72 Å and 2 Cu at 2.88 and 2.90 Å [TiSe₆ octahedron, angles 83 to 102°]", "P1 and P2": "4 Se at 2.12 to 2.28 Å", "Se1 and Se9": "1 P at 2.23 to 2.24 Å and 2 Ti at 2.70 to 2.72 Å", "Se2 and Se10": "1 Cu at 2.36 to 2.38 Å and 2 Ti at 2.48 to 2.49 Å", "Se3 and Se8": "1 P at 2.12 to 2.14 Å and 1 Cu at 2.37 to 2.41 Å (P–Se–Cu 100 to 105°)", "Se4, Se5, Se6 and Se7": "1 P at 2.26 to 2.28 Å, 1 Cu at 2.42 Å and 1 Ti at 2.57 to 2.59 Å"}, "lowest_mixture_of_other_formulas": [{"formula": "Cu2PSe4", "space_group": "I-42m", "share_of_atoms": 0.438, "formation_energy_eV_per_atom": -0.164, "structure_is_from": "OQMD"}, {"formula": "TiSe2", "space_group": "P-3m1", "share_of_atoms": 0.281, "formation_energy_eV_per_atom": -1.304, "structure_is_from": "the Materials Project"}, {"formula": "TiP2Se6", "space_group": "Fdd2", "share_of_atoms": 0.281, "formation_energy_eV_per_atom": -0.497, "structure_is_by_analogy": true}], "energy_above_that_mixture_meV_per_atom": -17}, "notes_on_the_results": {"notes": ["With a gap as narrow as this crystal's, r²SCAN+rVV10 can put the wrong valley lowest, as it does in Ge.", "Through its 4 Se, each Cu shares edges with 2 Ti, and corners with 3 P. Through its 6 Se, each Ti shares edges with 2 Cu, 2 Ti and 2 P. Through its 4 Se, each P shares edges with 2 Ti, and corners with 3 Cu.", "The strongest bonds, judged by their lengths, form layers, and the shortest contact between those is Se–Se at 3.50 Å.", "The formation energy is relative to fcc Cu, ω-Ti (lower in r²SCAN+rVV10 than its usual form), black P (measured enthalpies usually start from red P or else from white P, which lies higher) and trigonal Se.", "The relaxed crystal is itself among the listed phases, one built by analogy with a form of CuTiPS₅.", "No lower state came from starting with parallel or opposed spins.", "The band gap is indirect, from the zone-boundary point k = (0, 0.5, 0.5) to Γ. The least direct gap lies at Γ. Here k is in the reciprocal axes of the conventional cell."]}, "run_times": {"relaxation_and_ground_state": ["The learned potential PET-MAD, first guess at the structure, which DFT may not use (32 atoms): 13 s on 4 vCPUs (AMD EPYC).", "r²SCAN+rVV10 single point, 5 runs (32 atoms): from 16 s (24 k-points, light settings) to 40 s (72 k-points) on 16 vCPUs (AMD EPYC), summing to 2.2 min.", "r²SCAN+rVV10 relaxation, 2 runs (32 atoms): 46 s (60 k-points, 2 steps) and 61 s (30 k-points, 8 steps) on 16 vCPUs (AMD EPYC).", "r²SCAN+rVV10 single point with band energies, 2 runs (32 atoms, 36 k-points): 33 s (bands at 29 k-points) and 82 s (bands at 134 k-points) on 16 vCPUs (AMD EPYC).", "Together these used 96 vCPU-minutes."]}}